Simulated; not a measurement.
{"formula": "ZnCr2Se4", "space_group": "Fd-3m", "property": "relaxed structure and ground state", "method": {"name": "PBE+U (U = 2.8 eV on Cr)", "program": "dft", "in_general": "The crystal is relaxed with density functional theory in a plane-wave PAW code, using PBE+U, with spin. That is PBE, a GGA functional, with Dudarev's U of 2.4 eV on V, 2.8 eV on Cr, 3.9 eV on Mn, 3.5 eV on Fe, 3.32 eV on Co, 6.2 eV on Ni, 4.38 eV on Mo and 6.2 eV on W. DFT starts from a learned potential's guess (PET-MAD or PET-OMat) where that lies near the starting structure, and from the starting structure too where the guess goes far. A few collinear magnetic orders are tried wherever a moment survives, and the relaxation keeps the starting symmetry unless such an order, or an order of the orbitals, lowers it. All this is at 0 K, for perfectly ordered crystals, without zero-point energy, spin–orbit coupling or long-range dispersion forces. Each U acts on the metal's d orbitals, made orthogonal to its neighbours' orbitals. The values are those that Wang et al. use (2021, Sci. Rep. 11, 15496), but we refitted V's, Cr's and Fe's to measured enthalpies, since theirs act on other orbitals and are too strong on these. With a U the d electrons can settle in several states. So where a magnetic ion's electrons have a choice of orbitals, or a magnet has little or no gap, the DFT code searches for the lowest state within the cell. Where its orbitals have less symmetry than the crystal, the atoms are free to follow.", "caveats": ["The U was chosen for oxides and halides. In our tests with r²SCAN and its own U on 17 magnetic insulators of Cr to Ni with S, Se or Te, the gaps missed the measured ones by 0.6 eV on average with that U, and by 0.7 without. Those of Cr and Mn stayed too narrow, and those of FePS₃, La₂Co₂O₃Se₂ and NiS₂ became about 1 eV too wide. It also gave gaps of about 1.5 eV to NiS, which is probably a metal (Panda et al., arXiv:1311.7443), and to FeS as it relaxed from NiS's structure, though its real form has 0.04 (quoted by Ricci and Bousquet, arXiv:1511.01327).", "The reference energies of O₂, F₂, Cl₂ and each metal with a U, and most values of U, were fitted to measured formation enthalpies, which may have included this crystal's."]}, "notes": ["The U was chosen for oxides and halides. In our tests with r²SCAN and its own U on 17 magnetic insulators of Cr to Ni with S, Se or Te, the gaps missed the measured ones by 0.6 eV on average with that U, and by 0.7 without. Those of Cr and Mn stayed too narrow, and those of FePS₃, La₂Co₂O₃Se₂ and NiS₂ became about 1 eV too wide. It also gave gaps of about 1.5 eV to NiS, which is probably a metal (Panda et al., arXiv:1311.7443), and to FeS as it relaxed from NiS's structure, though its real form has 0.04 (quoted by Ricci and Bousquet, arXiv:1511.01327)."], "caution": "Some of these results are doubtful; see the notes after them.", "structure": {"origin_choice": 2, "cell": {"a": 10.675}, "sites": [["Zn", "8a", 0.125, 0.125, 0.125], ["Cr", "16d", 0.5, 0.5, 0.5], ["Se", "32e", 0.2597, 0.2597, 0.2597]], "relaxed_in": "PBE+U (U = 2.8 eV on Cr)", "starting_structure": "a calculated one from the Materials Project", "before_relaxation": {"space_group": "Fd-3m", "origin_choice": 2, "cell": {"a": 10.542}, "sites": [["Zn", "8a", 0.125, 0.125, 0.125], ["Cr", "16d", 0.5, 0.5, 0.5], ["Se", "32e", 0.2596, 0.2596, 0.2596]]}}, "values": {"volume_Å3_per_atom": 21.73, "density_g_per_cm3": 5.3, "formation_energy_eV_per_atom": -0.655, "band_gap_eV": 0.27, "least_direct_gap_eV": 0.68, "magnetic_order": "ferromagnetic", "net_spin_moment_μB_per_formula_unit": 6.0, "largest_atomic_spin_moment_μB": 3.11}, "notes_on_the_results": {"notes": ["Relaxed ZnCr₂Se₄: space group Fd-3m, 14 atoms in the primitive cell, 21.73 Å³ per atom, 5.30 g/cm³", "Neighbours: Zn has 4 Se at 2.49 Å [ZnSe₄ tetrahedron]. Cr has 6 Se at 2.57 Å [CrSe₆ octahedron, angles 85 to 95°]. Se has 1 Zn at 2.49 Å and 3 Cr at 2.57 Å. The shortest Cr–Cr distance is 3.77 Å.", "Formation energy: −0.655 eV per atom, from hcp Zn (space group P6_3/mmc), Cr's fitted energy and trigonal Se (space group P3_121).", "Magnetism: ferromagnetic, with a net moment of 6.00 μB per formula unit (μ₀M = 0.460 T). The moments within atomic spheres, whose radii are about 0.4 of each atom's shortest bond and so grow with it, are Cr 3.11, Se −0.16 μB.", "This is the lowest state found from five collinear starts. On the structure relaxed from parallel spins, rougher runs with fewer k-points give the states these energies in meV per Cr, by the share of Cr–Cr pairs that are opposed: parallel, 0; 1/4 at 3.77 Å and half at 6.54 Å, +11.7; 1/3 at 3.77 Å and 2/3 at 6.54 Å, +15.4; 2/3 at 3.77 Å and 1/3 at 6.54 Å, +38. With each relaxed and with the full k-points, the best other state lies 10.9 meV per Cr higher. The list leaves out further states, from +51 up.", "Occupations of the d shells' natural orbitals, out of 1 for each spin, with U = 2.8 eV on Cr: Cr, majority 0.99 × 3, 0.55 × 2 and minority 0.24 × 2, 0.05 × 3.", "These electrons may settle in several states, and this is the lowest that a search found in this cell.", "Band gap (PBE+U): 0.27 eV, indirect, from Γ to a point near k = (0.86, 0, 0). Both edges belong to the majority spin. The least direct gap within one spin is 0.68 eV, at a point near k = (0.67, 0, 0). Here k is in the reciprocal axes of the conventional cell.", "The formation energy rests on energies that were fitted to oxides and halides. In our tests in r²SCAN+U such fitted energies missed the enthalpies of 11 chalcogenides and nitrides of Ti, Cr, Mn, Ce and uranium by 0.05 eV per atom on average, though none was a chalcogenide of Cr or Ce. Several other such compounds missed by 0.25 to 0.8, and crystals like those get no formation energy here."], "on_the_method": {"caveats": ["The formation energy rests on energies that were fitted to oxides and halides. In our tests in r²SCAN+U such fitted energies missed the enthalpies of 11 chalcogenides and nitrides of Ti, Cr, Mn, Ce and uranium by 0.05 eV per atom on average, though none was a chalcogenide of Cr or Ce."]}}, "run_times": {"this_calculation": ["PBE+U single point, 14 runs (spin-polarised): from 5 s (14 atoms, 3×3×3 k-mesh) to 24 s (28 atoms, 32 k-points, light settings) on 4 vCPUs, summing to 2.8 min.", "PBE+U single point (28 atoms, 64 k-points, spin-polarised): 20 s on 16 vCPUs (Intel Xeon).", "PBE+U relaxation (14 atoms, 4×4×4 k-mesh, spin-polarised, 5 steps): 21 s on 4 vCPUs (Intel Xeon).", "PBE+U relaxation (28 atoms, 32 k-points, spin-polarised, 4 steps): 19 s on 16 vCPUs (Intel Xeon).", "PBE+U search for the lowest filling of the orbitals (14 atoms, 2×2×2 k-mesh, spin-polarised, light settings): 9 s on 4 vCPUs (Intel Xeon).", "PBE+U single point with band energies, 2 runs (14 atoms, 128 k-points, spin-polarised): 26 s (bands at 19 k-points) and 29 s (bands at 32 k-points) on 4 vCPUs (Intel Xeon).", "Together these used 27 vCPU-minutes."]}}